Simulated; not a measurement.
{"formula": "Ba7AuSb2O2", "space_group": "I4/mmm", "property": "Mössbauer parameters", "of": {"nucleus": "197Au"}, "method": {"name": "r²SCAN+rVV10", "program": "dft", "known_error": "Those of linear gold(I) were 11 to 38% too small, and those of square-planar gold(III) up to 1.9 mm/s off, most of all where the measured one is near zero. These runs use the DFT code's usual PAW data, as the ground state did."}, "notes": ["The hyperfine field rests on the calculated magnetic order, leaves out its orbital and dipolar parts, which can be as large, and isn't given as a value. It has hardly been tested at this nucleus, and may be several times off.", "Spin–orbit coupling is left out, which can move the gradients at and beside Au and Sb. In our tests it moved some heavy elements' by next to nothing, and Bi's in Bi₂Se₃ by over half.", "The gradients are those of the magnetic state, whose order, uneven filling of the orbitals or slight distortion can give a site a gradient or an asymmetry that the structure's symmetry forbids.", "The line was fitted to shifts from −1.47 to +2.45 mm/s, so one outside that range may be further off.", "The remaining notes are on the crystal's structure and ground state.", "r²SCAN+rVV10 can give a metal moments that are too large, or that the real one lacks, and can choose the wrong order."], "caution": "The crystal's structure or ground state is in some doubt; see the notes after the results.", "values": {"sites": {"Au": {"isomer_shift_mm_per_s": null, "quadrupole_splitting_mm_per_s": 0.34, "Vzz_1e21_V_per_m2": 3.19, "asymmetry": 0.32, "Vzz_axis": "at right angles to c", "contact_hyperfine_field_T": null}}}, "structure": {"cell": {"a": 5.297, "c": 28.706}, "sites": [["Ba", "2a", 0, 0, 0], ["Ba", "4e", 0, 0, 0.1995], ["Ba", "8g", 0, 0.5, 0.0932], ["Au", "2b", 0, 0, 0.5], ["Sb", "4e", 0, 0, 0.3217], ["O", "4e", 0, 0, 0.0959]], "relaxed_in": "r²SCAN+rVV10", "starting_structure": "a calculated one from the Alexandria database"}, "ground_state": {"method": "r²SCAN+rVV10", "program": "dft", "energy_above_hull_meV_per_atom": 49, "magnetic_order": "antiferromagnetic"}, "notes_on_the_results": {"notes": ["The parameters are for atoms at rest. Velocities are for the γ ray of 77.3 keV. The splitting has the sign of eQVzz, for the ground level's tabulated quadrupole moment Q of +547 mb (Stone, IAEA, INDC(NDS)-0833, 2021).", "At Au the isomer shift comes out as +4.97 mm/s.", "At Au the calculation gives a contact hyperfine field of size 158.6 T.", "By Löwdin's projections in the DFT code, Au's d orbitals hold 9.68 electrons, and dxy + dx²−y² − (dxz + dyz)/2 − dz² is 0.00, with z along the axis of Vzz. These counts move charge from anions to cations, so they compare only between sites with like neighbours, and to about 0.03 electron. A positive imbalance makes Vzz more positive, but uneven p orbitals, which aren't counted, often outweigh it.", "The isomer shift is against a source in Pt, from the density at the nucleus by a straight line that is fitted to the measured shifts of 12 sites. It misses those by nearly a fifth of their range, so the shift isn't given as a value.", "The remaining notes are on the crystal's structure and ground state.", "The ground state's bands, in r²SCAN+rVV10, touch or overlap only slightly, and that functional can close a real gap."]}, "run_times": {"this_property": ["r²SCAN+rVV10 single point with electric field gradients (24 atoms, 240 k-points, spin-polarised): 5.1 min on 16 vCPUs (Intel Xeon).", "r²SCAN+rVV10 single point with electric field gradients on a coarser k-mesh as a check (24 atoms, 144 k-points, spin-polarised): 5.6 min on 16 vCPUs (Intel Xeon).", "r²SCAN+rVV10 single point (24 atoms, 144 k-points, spin-polarised): 3.6 min on 16 vCPUs (Intel Xeon).", "Together these used 3.8 vCPU-hours."]}}